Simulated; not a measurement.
{"formula": "HfIn2", "space_group": "Pnma", "property": "orbital make-up of the electronic states", "method": {"name": "r²SCAN, with Löwdin's projections of the states", "program": "our DFT code", "known_error": "In our tests on 61 crystals, our DFT code and VASP agreed within 0.05 eV on a centre and 1 point on a share nine times in ten, but another choice of orbitals often changes a share by 10 to 60% of itself, and typically moves a centre by 0.1 eV, or by 0.3 for an early metal's d and 0.7 for a metal's p."}, "notes": ["Our DFT code projects the states on free atoms' orbitals, made orthogonal by Löwdin's method, and our own script averages over energy, so counts and shares are approximate.", "A shell's centre is the mean energy of the middle 80% of its filled states, over all its element's atoms, and its marks are the means around their 10% and 90% points. Its count includes its share of the bonds, so a formally empty shell has one too.", "Energies are from the Fermi level, and states are counted down to −17 eV. A shell may have gaps between its marks, so its centre is a mean and needn't be a level. Weight in a distant band can pull a mark far out, and the centre too.", "Densities of states are of both spins, and are converged to about 5%, except beside narrow peaks and in dips. Those at the Fermi level are averaged over about 0.1 eV, so beside a steep edge they take in its tail.", "The rest of the states lies in shells that aren't named, such as most elements' outer s, or in no orbital, as between the atoms. Most metals' empty p shells aren't projected on, so their neighbours' counts and shares take in part of that weight.", "These states are calculated without spin–orbit coupling, which would split Hf 5d and In 5p."], "structure": {"cell": {"a": 6.216, "b": 4.231, "c": 9.99}, "sites": [["Hf", "4c", 0.1137, 0.25, 0.1001], ["In", "4c", 0.1224, 0.25, 0.4318], ["In", "4c", 0.1532, 0.25, 0.768]], "relaxed_in": "r²SCAN", "starting_structure": "a calculated one from the Alexandria database"}, "values": {"filled_shells": {"Hf 5d": {"electrons_per_atom": 3.2, "centre_eV": -1.86, "lower_mark_eV": -5.5, "upper_mark_eV": -0.4}, "In 5s": {"electrons_per_atom": 1.0, "centre_eV": -5.93, "lower_mark_eV": -9.1, "upper_mark_eV": -2.2}, "In 5p": {"electrons_per_atom": 2.1, "centre_eV": -3.41, "lower_mark_eV": -7.8, "upper_mark_eV": -0.9}}, "states_at_the_fermi_level_per_eV_per_atom": 0.31, "mean_states_per_eV_per_atom_in_ranges_from_the_fermi_level": {"−1.5 to 0 eV": 0.63, "−0.3 to 0 eV": 0.33, "0 to 0.3 eV": 0.33, "0 to 1.5 eV": 0.41}, "shares_at_the_fermi_level_percent": {"Hf 5d": 65, "In 5p": 26, "In 5s": 5, "the rest": 4}, "states_at_the_fermi_level_per_eV_per_atom_of_its_element": {"Hf 5d": 0.61, "In 5s": 0.024, "In 5p": 0.12}}, "ground_state": {"method": "r²SCAN", "program": "our DFT code", "energy_above_hull_meV_per_atom": 24, "magnetic_order": "none"}, "notes_on_the_results": {"notes": ["Within 1.5 eV of the Fermi level the density of states, per eV and atom and averaged over about 0.1 eV, is highest (0.83) at −1.15 eV. It stays above half of that from −2.48 to −0.33 eV, which reaches beyond those 1.5 eV. Within 1.5 eV of the Fermi level it is lowest (0.31) at the Fermi level."]}, "run_times": {"this_property": ["Our DFT code, r²SCAN single point with density of states (12 atoms, 216 k-points, 1,232-point k-mesh for the density of states): 59 s on 16 vCPUs (Intel Xeon)."]}}